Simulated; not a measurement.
{"formula": "BiSbTe3", "space_group": "P2/m", "property": "large polarons", "method": {"name": "r²SCAN+rVV10, by Fröhlich's model and Feynman's solution of it, from the band masses, the Born charges and the vibrations at Γ, with the response to a field in r²SCAN", "program": "dft", "known_error": "In our tests on six simple semiconductors and halides, the electrons' coupling lay within 20% of the value that follows from measurements in five (listed by Devreese, arXiv:cond-mat/0004497) and was half of it in CuCl (whose measured phonon we took from memory), and holes, edges of d or f bands and compounds of Pb, Bi or Po weren't tested."}, "notes": ["Spin–orbit coupling is left out. Where the edge is made of the p, d or f levels of Bi or Sb or Te, it can change a mass severalfold, and the other values change with the mass.", "Masses are in electron masses, at the polar phonons' energy from each band edge, and α is the Fröhlich coupling. The model leaves out short-range forces, which can trap a carrier whatever its α.", "Here k is in the reciprocal vectors of the cell that is given.", "The remaining notes are on the crystal's structure and ground state.", "The ground state's two gaps alone don't show whether spin–orbit coupling has inverted the bands.", "Without spin–orbit coupling, the gap in r²SCAN+rVV10 of a compound of Pb, Bi or Po can be far wider than the real one, as it is in PbTe and Bi₂Te₃.", "With spin–orbit coupling a gap in r²SCAN+rVV10 is usually too narrow, unless the bands are inverted, so it needn't be nearer the real one than the gap without."], "caution": "Some of these results are doubtful; see the notes after them.", "values": {"electron_frohlich_coupling": 0.258, "electron_polaron_binding_meV": 3.8, "electron_polaron_mass_m_e": 0.13, "hole_frohlich_coupling": 0.264, "hole_polaron_binding_meV": 3.9, "hole_polaron_mass_m_e": 0.14, "mean_longitudinal_polar_phonon_meV": 15}, "structure": {"cell": {"a": 7.521, "b": 4.338, "c": 10.715, "beta": 103.49}, "sites": [["Bi", "2m", 0.3964, 0, 0.1946], ["Sb", "2n", 0.1015, 0.5, 0.8087], ["Te", "1a", 0, 0, 0], ["Te", "1e", 0.5, 0.5, 0], ["Te", "2m", 0.207, 0, 0.6467], ["Te", "2n", 0.2762, 0.5, 0.3593]], "relaxed_in": "r²SCAN+rVV10", "starting_structure": "an ordered model of a disordered alloy, made by putting other elements into a structure from the Materials Project or the Crystallography Open Database and relaxing it with the learned potential PET-OMat"}, "ground_state": {"method": "r²SCAN+rVV10", "program": "dft", "energy_above_hull_meV_per_atom": 0, "magnetic_order": "none"}, "notes_on_the_results": {"notes": ["ε∞ is 29.36 and ε₀ is 107, and 1/ε∞ − 1/ε₀, as a mean over directions, is 0.0234. The longitudinal polar modes that screen most lie between 11 and 19 meV.", "Electrons, at Γ: the conductivity mass is 0.12, and α uses ⟨√m⟩² = 0.13. Summed over the polar modes, α is 0.26, and with a mean phonon of 15 meV the length √(ħ/2mω) is 44.5 Å. The polaron is bound by 3.8 meV, and its mass is 0.13. With the band's anisotropy, the coupling is taken to add to the polaron's mass as α = 0.29 would in a round band. By direction and band, the masses run from about 0.089 to 0.31 or more, so one mass stands for them only roughly. Another valley at a point near k = (0.18, 0, 0.3), 0.06 eV further from the gap, is left out.", "Holes, at Γ: the conductivity mass is 0.13, and α uses ⟨√m⟩² = 0.14. Summed over the polar modes, α is 0.26, and with a mean phonon of 15 meV the length √(ħ/2mω) is 43.5 Å. The polaron is bound by 3.9 meV, and its mass is 0.14.", "With so narrow a calculated gap, ε∞ and a light band's mass can be far off, and the polarons' values with them.", "Spin–orbit coupling more than halves the gap in r²SCAN+rVV10, so these values, which leave it out, may be far off."]}, "run_times": {"this_property": ["r²SCAN+rVV10 finite-difference Γ-point phonons with their ground state (10 atoms, 120 k-points): 2.5 min on 16 vCPUs (AMD EPYC).", "r²SCAN DFPT permittivity and Born charges with their ground state (10 atoms, 120 k-points, further k-points of its own for the field's response): 3.1 min on 16 vCPUs (AMD EPYC).", "r²SCAN+rVV10 single point with band energies, 3 runs (10 atoms, 72 k-points): from 6 s (bands at 21 k-points) to 12 s (bands at 105 k-points) on 16 vCPUs (AMD EPYC), summing to 25 s.", "r²SCAN+rVV10 single point with band energies, 3 runs (10 atoms, 72 k-points): from 11 s (bands at 6 k-points) to 16 s (bands at 15 k-points) on 4 vCPUs (AMD EPYC), summing to 39 s.", "Together these used 99 vCPU-minutes."]}}